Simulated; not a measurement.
{"formula": "Y3Ir2In3", "space_group": "P-62m", "property": "plasma frequency and Fermi velocity", "method": {"name": "r²SCAN", "program": "The DFT code and BoltzTraP2 26.3.1", "known_error": "In our tests on 28 metals, its plasma frequencies missed the measured ones by 13% in the median and were mostly too high, most of all in the magnets Fe and FeSn, at 1.7 and 2.6 times the measured."}, "notes": ["BoltzTraP2 interpolated the bands from 1525 irreducible k-points. The sums over the Fermi surface are at 300 K, without spin–orbit coupling. The plasma frequency is Drude's, unscreened. All electrons are taken to have one mean free path λ, which isn't calculated. Correlations that make electrons heavier are left out."], "structure": {"cell": {"a": 7.551, "c": 3.707}, "sites": [["Y", "3f", 0.4207, 0, 0], ["Ir", "2d", "1/3", "2/3", 0.5], ["In", "3g", 0.7636, 0, 0.5]], "relaxed_in": "r²SCAN", "starting_structure": "a calculated one from the Alexandria database"}, "values": {"plasma_frequency_eV": 3.85, "rms_fermi_velocity_1e5_m_per_s": 4.76, "resistivity_times_mean_free_path_1e-16_ohm_m2": 17.4, "lowest_plasma_frequency_eV": 3.34, "highest_plasma_frequency_eV": 4.71, "resistivity_times_mean_free_path_along_best_axis_1e-16_ohm_m2": 12.7, "resistivity_times_mean_free_path_along_worst_axis_1e-16_ohm_m2": 21.3}, "ground_state": {"method": "r²SCAN", "program": "dft", "energy_above_hull_meV_per_atom": 48, "magnetic_order": "none"}, "notes_on_the_results": {"notes": ["The plasma frequency is 3.34 eV in the ab plane and 4.71 along c, with a root mean square of 3.85. On their own k-mesh, these sums have 0.57 states per eV and atom at the Fermi level.", "The resistivity times λ is 21.3 × 10⁻¹⁶ Ω m² in the ab plane and 12.7 along c, with a harmonic mean of 17.4."]}, "run_times": {"this_property": ["r²SCAN single point with band energies, 2 runs (8 atoms, 297 k-points): 19 s (bands at 49 k-points) and 33 s (bands at 120 k-points) on 4 vCPUs (AMD EPYC).", "r²SCAN single point with band energies, 7 runs (8 atoms, 297 k-points): from 12 s (bands at 247 k-points) to 44 s (bands at 1,525 k-points) on 16 vCPUs (AMD EPYC), summing to 2.8 min.", "BoltzTraP2, band interpolation and Boltzmann transport, 5 runs (8 atoms, 7 bands): from 4 s (49 irreducible k-points) to 21 s (1,525 irreducible k-points) on 4 vCPUs, summing to 48 s.", "Together these used 51 vCPU-minutes."]}}